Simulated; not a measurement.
{"formula": "V4Cr3Ni", "space_group": "Pmmm", "property": "optical response and colour of a metal", "method": {"name": "r²SCAN", "program": "dft", "known_error": "In our tests on 21 metals, its reflectance near 633 nm missed the measured one by 4 percentage points in the median, but by 19 to 28 in copper, TiN and AuAl₂, and in an earlier test by 38 in VN."}, "notes": ["The spectrum is that of independent particles, without local fields or spin–orbit coupling. The free electrons' damping isn't calculated, but taken as 0.1 eV. The transitions between bands are smeared by 0.1 eV, and their lifetimes, which would smooth peaks and dips, are left out.", "A reflectance is a flat surface's at normal incidence, and the colour is that of its mirror reflection in daylight. They and ε are means over polarisations. The film is free-standing and has that mean ε, and the sunlight is AM1.5G. The sphere is far smaller than the wavelength, and a value for a range is a mean over photon energy. The dip is the lowest clear local minimum from 390 to 750 nm, and its place is only rough.", "These are the figures of the magnetic order that is given, and can change much with that order. The plasma energy and colour can be far off if the moments are false.", "The lowest plasmon is taken as the first energy at which ε₁ rises through zero with an ε₂ under 2, or under 5 if that zero is sharp. The strongest peak of energy loss can lie far higher. Over 8 eV ε₁ often grazes zero, so the plasmon can be many eV wide, and another zero could have counted. Its energy hasn't been tested against measurement.", "The remaining notes are on the crystal's structure and ground state.", "r²SCAN puts the magnetic metals Cr, Fe and Co too low in energy beside many of their compounds, so one that has been made can seem unstable, most of all where that element is among its competing phases.", "r²SCAN can give a metal moments that are too large, or that the real one lacks, and can choose the wrong order."], "values": {"unscreened_plasma_energy_of_free_electrons_eV": 4.42, "least_unscreened_plasma_energy_over_polarisations_eV": 4.02, "polarisation_of_plasmon_and_onset": "along a", "lowest_plasmon_eV": 10.53, "interband_onset_eV": null, "reflectance_percent": {"450 nm": 59, "550 nm": 54, "633 nm": 52, "650 nm": 51}, "permittivity_at_633_nm": {"ε1": 12, "ε2": 24}, "dip_in_reflectance": {"wavelength_nm": 660, "reflectance_percent": 51}, "interband_ε2": {"0.5 eV": 53, "0.75 eV": 36, "1 eV": 30, "1.25 eV": 27, "1.5 eV": 26, "2 eV": 24, "3 eV": 29, "5 eV": 9.4}, "colour_CIELAB": {"L*": 78, "a*": 0, "b*": -5, "C*": 5}, "sunlight_absorbed_by_an_opaque_piece_percent": 42, "daylight_through_a_10_nm_film_percent": 16, "width_of_hyperbolic_range_eV": 0.0, "absorption_of_a_small_sphere_in_water_um2_per_um3": {"400 to 700 nm": 7.7, "700 to 1350 nm": 4.7}, "mean_interband_ε2_from_800_to_2500_nm": 32}, "structure": {"cell": {"a": 2.966, "b": 4.121, "c": 8.246}, "sites": [["V", "1a", 0, 0, 0], ["V", "1c", 0, 0, 0.5], ["V", "2r", 0, 0.5, 0.2511], ["Cr", "1f", 0.5, 0.5, 0], ["Cr", "2s", 0.5, 0, 0.2545], ["Ni", "1h", 0.5, 0.5, 0.5]], "relaxed_in": "r²SCAN", "starting_structure": "a calculated one from the Alexandria database"}, "ground_state": {"method": "r²SCAN", "program": "dft", "energy_above_hull_meV_per_atom": 44, "magnetic_order": "ferrimagnetic"}, "notes_on_the_results": {"notes": ["The free electrons' plasma energy is 4.42 eV (5.0 along a, 4.2 along b and 4.0 along c). The plasmon is given for light polarised along a, where the crystal conducts best. That polarisation's ε₁ first rises through zero at 1.07 eV, but with an ε₂ of 28 that is too damped to count as a plasmon. The lowest zero that is sharp, or has little loss, is the plasmon at 10.53 eV.", "Up to 8 eV, the mean ε₂ of the transitions between bands has a local peak of 33 at 2.7 eV. For light polarised along a, the ε₂ of the transitions between bands is already over 1 at 0.3 eV, the lowest energy that is looked at, so no onset is given. A clear window, in which it stays under 1 just above the plasmon, is looked for only where the plasmon lies under 5 eV.", "The absorption of a small sphere of it in water has no strong, clear peak between 0.5 and 5 eV, but rises to 35 μm² per μm³ by 5 eV. The sphere's plasmon needs ε₁ near −3.5 and a small ε₂.", "From 2.95 eV to 3.18 eV, ε₁ is negative for one polarisation and positive for another, and that is the widest of several such stretches. But to count as hyperbolic it has to be larger in size than ε₂ in both, and no such range is 0.05 eV wide. Within that stretch it comes nearest at 3.08 eV, where ε is −0.44 + 30i along a, 1.1 + 29i along b and −1.0 + 28i along c."]}, "run_times": {"this_property": ["r²SCAN single point with independent-particle optics (8 atoms, 840 k-points, 420-point k-mesh for the optics, 131 bands, k·p interpolation between the k-points, spin-polarised): 81 s on 16 vCPUs (AMD EPYC)."]}}